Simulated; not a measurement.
{"formula": "MgNiGe2O6", "space_group": "C2/c", "property": "relaxed structure and formation energy", "method": {"name": "r²SCAN+U (U = 2.4 eV on Ni)", "program": "dft", "known_error": "On oxides and halides with a U in our tests, it missed measured formation enthalpies by 0.03 eV per atom and volumes by 1% on average. Its competing phases and elements may have used any of our builds. Put on one zero, their energies agreed within 0.13 meV per atom in nine of ten, but about one magnetic run in fifty ended in another state."}, "notes": ["A learned potential took the relaxation's first steps, and DFT finished it. No distortion of lower symmetry was looked for, except any that an order of spins or orbitals brings, so the crystal may be unstable against one.", "The hull is built from a list of measured and predicted phases of these elements, in the same method. Most of those were relaxed by a learned potential and then loosely by DFT, which in a few left the potential's cell as it was.", "The energies of the metals with a U, and of O₂, F₂ and Cl₂, each have a shift that is fitted to measured formation enthalpies.", "A label such as O1 counts that element's sites, in the structure's order.", "The formation energy is relative to hcp Mg, Ni's fitted energy, diamond Ge and O₂'s fitted energy.", "Its gap is called direct or indirect in the zone of the magnetic cell, which is twice as large as the crystal's primitive cell and folds its bands.", "In our tests on oxides of divalent Mn or Ni, the gap in r²SCAN with a U was mostly too narrow, by up to 1.8 eV.", "r²SCAN+U can choose the wrong magnetic order, or give one to a crystal that really has none."], "structure": {"cell": {"a": 10.534, "b": 8.825, "c": 5.483, "beta": 113.36}, "sites": [["Mg", "4e", 0, 0.2416, 0.25], ["Ni", "4e", 0, 0.5916, 0.25], ["Ge", "8f", 0.2097, 0.0929, 0.7064], ["O", "8f", 0.1104, 0.4078, 0.1581], ["O", "8f", 0.1179, 0.2585, 0.6551], ["O", "8f", 0.1458, 0.0468, 0.3595]], "relaxed_in": "r²SCAN+U (U = 2.4 eV on Ni)", "before_relaxation": {"source": "a calculated one from the Alexandria database", "space_group": "C2/c", "cell": {"a": 10.635, "b": 8.924, "c": 5.56, "beta": 113.31}, "sites": [["Mg", "4e", 0, 0.2409, 0.25], ["Ni", "4e", 0, 0.5934, 0.25], ["Ge", "8f", 0.21, 0.0929, 0.7073], ["O", "8f", 0.1099, 0.4076, 0.1563], ["O", "8f", 0.1173, 0.2579, 0.6525], ["O", "8f", 0.1457, 0.0463, 0.3611]]}}, "values": {"formation_energy_eV_per_atom": -2.012, "energy_above_hull_meV_per_atom": 54, "band_gap_eV": 3.21, "gap_is_direct": false, "least_direct_gap_eV": 3.22, "density_g_per_cm3": 4.6, "volume_Å3_per_atom": 11.7, "magnetic_order": "antiferromagnetic", "kind_of_order_is_decided_in_this_method": true, "net_moment_μB_per_formula_unit": 0.0, "dimensions_of_bonding": 3, "is_polar": false, "nearest_neighbours_Å": {"Ge–O": 1.71, "Ni–O": 2.02, "Mg–O": 2.05}, "neighbours": {"Mg": "6 O (2 at 2.05, 2 at 2.08 and 2 at 2.22 Å)", "Ni": "6 O (2 at 2.02, 2 at 2.07 and 2 at 2.17 Å) [NiO₆ octahedron, angles 82 to 98°]", "Ge": "4 O at 1.71 to 1.80 Å [GeO₄ tetrahedron, angles 94 to 121°]", "O1": "1 Ge at 1.74 Å, 1 Mg at 2.05 Å and 2 Ni at 2.07 and 2.17 Å", "O2": "1 Ge at 1.71 Å, 1 Ni at 2.02 Å and 1 Mg at 2.08 Å", "O3": "2 Ge at 1.77 and 1.80 Å (127° apart) and 1 Mg at 2.22 Å"}, "shortest_distances_of_other_pairs_Å": {"Mg–Ge": 2.91, "Mg–Ni": 3.09, "Ni–Ni": 3.18, "Ge–Ge": 3.19, "Ni–Ge": 3.32}, "lowest_mixture_of_other_formulas": [{"formula": "MgNiGeO4", "space_group": "Imma", "share_of_atoms": 0.7, "formation_energy_eV_per_atom": -2.129, "structure_is_from": "Alexandria"}, {"formula": "GeO2", "space_group": "P4_2/mnm", "share_of_atoms": 0.3, "formation_energy_eV_per_atom": -1.917, "structure_is_from": "the Materials Project"}], "energy_above_that_mixture_meV_per_atom": 54}, "notes_on_the_results": {"notes": ["Through its 6 O, Mg shares edges with 3 Ni and 2 Ge, and corners with 4 Ge. Through its 6 O, Ni shares edges with 3 Mg and 2 Ni, and corners with 6 Ge. Through its 4 O, Ge shares an edge with 1 Mg, and corners with 2 Mg, 3 Ni and 2 Ge (Ge–O–Ge 127°).", "Another structure of this formula, one from the Materials Project in space group C2/c too but with its atoms arranged differently, lies 41 meV per atom below the crystal. That structure has a formation energy of −2.052 eV per atom and 10.8 Å³ per atom, and is listed with 20 atoms in its primitive cell. On its own mesh of k-points, that structure's gap is 2.9 eV in r²SCAN+U (a full calculation may find another magnetic order, and a gap that differs by about 1 eV).", "Occupations of the d shells' natural orbitals, out of 1 for each spin, with U = 2.4 eV on Ni: Ni, majority 1.00 × 3, 0.99 × 2 and minority 1.00 × 3, 0.13, 0.12."]}, "run_times": {"relaxation_and_ground_state": ["The learned potential PET-OMat, first guess at the structure, which DFT may not use (20 atoms): 9 s on 4 vCPUs (AMD EPYC).", "r²SCAN+U single point, 7 runs (20 atoms): from 14 s (45 k-points, light settings) to 25 s (45 k-points, spin-polarised, light settings) on 4 vCPUs (AMD EPYC), summing to 1.9 min.", "r²SCAN+U single point, 12 runs (spin-polarised): from 6 s (20 atoms, 60 k-points, light settings) to 30 s (40 atoms, 90 k-points) on 16 vCPUs (AMD EPYC), summing to 2.9 min.", "r²SCAN+U relaxation (20 atoms, 36 k-points, spin-polarised, 5 steps): 15 s on 16 vCPUs (AMD EPYC).", "r²SCAN+U single point with band energies, 2 runs (40 atoms, 90 k-points, spin-polarised): 27 s (bands at 10 k-points) and 50 s (bands at 47 k-points) on 16 vCPUs (AMD EPYC).", "Together these used 79 vCPU-minutes."]}}